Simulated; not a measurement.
{"formula": "Sc3Ni2RhSn3", "space_group": "P-62m", "property": "electric field gradients and quadrupole couplings", "method": {"name": "r²SCAN", "program": "our DFT code", "known_error": "In our tests on 74 crystals, 83 quadrupole couplings of various elements lay typically 10% from the measured ones, and within 25% four times in five, though small ones can be far off."}, "notes": ["The gradients are for atoms at rest. Vzz is the tensor's principal value of largest size. A coupling is the size of eQVzz/h, for the isotope's tabulated quadrupole moment Q (Stone, IAEA, INDC(NDS)-0833, 2021).", "Spin–orbit coupling is left out, which can move the gradients at and beside Sn. In our tests it moved some heavy elements' by next to nothing, and Bi's in Bi₂Se₃ by over half.", "The gradient at Ni is less sure than the known error says. In our repeats of gradients over 0.3 × 10²¹ V/m² that passed our other checks, our DFT code's and VASP's sizes differed by over a quarter at 17 of 48 sites of Ni and 12 of 44 of Ir, against 4% of all others."], "caution": "Some of these results are doubtful; see the notes after them.", "structure": {"cell": {"a": 7.312, "c": 3.507}, "sites": [["Sc", "3f", 0.3934, 0, 0], ["Ni", "2d", "1/3", "2/3", 0.5], ["Rh", "1a", 0, 0, 0], ["Sn", "3g", 0.719, 0, 0.5]], "relaxed_in": "r²SCAN", "starting_structure": "a calculated one from the Open Quantum Materials Database"}, "values": {"sites": {"Sc": {"Vzz_1e21_V_per_m2": 0.56, "asymmetry": 0.51, "Vzz_axis": "along c", "isotope": "45Sc", "quadrupole_coupling_size_MHz": 2.96, "highest_NQR_line_MHz": 0.616}, "Ni": {"Vzz_1e21_V_per_m2": 4.93, "asymmetry": 0.0, "isotope": "61Ni", "quadrupole_coupling_size_MHz": 19.3, "highest_NQR_line_MHz": 9.66}, "Rh": {"Vzz_1e21_V_per_m2": 10.4, "asymmetry": 0.0}, "Sn": {"Vzz_1e21_V_per_m2": 9.92, "asymmetry": 0.4}}}, "ground_state": {"method": "r²SCAN", "program": "our DFT code", "energy_above_hull_meV_per_atom": 15, "magnetic_order": "none"}, "notes_on_the_results": {"notes": ["At Ni, Rh and Sn, a coarser mesh of k-points may change the gradient by up to a quarter, or by 0.04 × 10²¹ V/m² where it is small."]}, "run_times": {"this_property": ["Our DFT code, r²SCAN single point with electric field gradients (9 atoms, 2,783 k-points): 22 s on 16 vCPUs (AMD EPYC).", "Our DFT code, r²SCAN single point with electric field gradients (9 atoms, 1,458 k-points): 45 s on 4 vCPUs (AMD EPYC).", "Together these used 8.9 vCPU-minutes."]}}